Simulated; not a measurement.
{"formula": "RuIrGaGe", "space_group": "F-43m", "property": "band gap", "method": {"name": "HSE06, without phonons or spin–orbit coupling, but for the values that name the coupling", "program": "dft", "known_error": "In our tests HSE06 closed several narrow gaps, of up to 0.3 eV, and an optical one of 0.75 eV. A zero can also be false where the real crystal has a lower symmetry."}, "structure": {"cell": {"a": 6.039}, "sites": [["Ru", "4a", 0, 0, 0], ["Ir", "4b", 0.5, 0.5, 0.5], ["Ga", "4c", 0.25, 0.25, 0.25], ["Ge", "4d", 0.75, 0.75, 0.75]], "relaxed_in": "r²SCAN", "starting_structure": "a calculated one from the Alexandria database"}, "values": {"band_gap_eV": 0.0, "band_gap_with_spin_orbit_eV": 0.0}, "ground_state": {"method": "r²SCAN", "program": "dft", "energy_above_hull_meV_per_atom": 82, "band_gap_eV": 0.0, "band_gap_with_spin_orbit_eV": 0.0, "magnetic_order": "none"}, "notes_on_the_results": {"notes": ["When HSE06 is made self-consistent with spin–orbit coupling, there is still no gap."]}, "run_times": {"this_property": ["HSE06 single point with band energies (4 atoms, 7×7×7 k-mesh, bands at 4 k-points): 14 s on 16 vCPUs (AMD EPYC).", "r²SCAN+SOC single point with band energies (4 atoms, 8×8×8 k-mesh, with a search for the band edges over many further k-points): 9 s on 4 vCPUs (Intel Xeon).", "HSE06+SOC single point with band energies (4 atoms, 7×7×7 k-mesh, bands at 3 k-points): 2.1 min on 16 vCPUs (AMD EPYC).", "Together these used 37 vCPU-minutes."]}}